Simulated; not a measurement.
{"step": "TiCpCl3* → Ti(cyclo[CCHCHCHCH])Cl3* + H*", "covered_by": "N(CH3)2*, 5 in the cell, or 3.7 a nm²", "abbreviations": {"Cp": "cyclopentadienyl, C5H5"}, "face": "C54-TiSi₂(111)", "about": "Part of a network of reactions for the thermal atomic layer deposition of TiSi2 on itself. The slab was cut from the crystal at rev-vdW-DF2's lattice (a = 4.805, b = 8.267, c = 8.541 Å), and is 6.9 Å thick, with its lowest 42% of atoms held and Si outermost. In rev-vdW-DF2 it had the lowest surface energy of 26 endings of 9 low-index faces that aren't polar, each in its smallest cell, at chemical potentials midway between those of the film's equilibria with its two neighbouring solids. In rev-vdW-DF2's tests of this slab with Cl, CO and an adatom, a finer k-mesh than the energies' moved an energy of adsorption by up to 0.01 eV (1.1%), a wider cell (where the site was the same) by 0.006 eV (0.5%), and more held layers by 0.04 eV (3.5%), where the percentages are of those energies' mean size. The film is taken to be this form of the crystal, though it may grow in another, or be amorphous.", "method": "Plane-wave PAW DFT in our DFT code. rev-vdW-DF2 made the structures and vibrations, from starts that learned potentials proposed, and r²SCAN+rVV10, optB88-vdW and RPBE are single points on those structures. optB88-vdW is close kin to rev-vdW-DF2, so their agreement shows little. RPBE has no dispersion, so it binds large fragments too weakly, to the slab and to each other. A star marks what is adsorbed. Energies are electronic, with no zero-point energy unless they say so. PET-MAD ran with D3 dispersion. The slab is Ti24Si48, with its lowest 30 atoms held, in a cell of 1.36 nm² by 25 Å, with a dipole correction. Its k-mesh is 2×2 shifted for structures and 3×3 for energies, which are extrapolated from a Gaussian smearing of 0.2 eV. Each energy had a search for lower electronic states. rev-vdW-DF2's also tested for a magnet, and the other methods have spin only where it found one. In a bond or a structure the slab's atoms are marked (s) and the layer's (l), and z is from the slab's highest atom under the layer alone. Atoms count as bonded within 1.22 times the sum of their covalent radii plus 0.1 Å, and hollows of different stacking aren't told apart. Wavenumbers are with the slab held still, so by the reduced mass the stretch of a bond to one of its atoms is too low, by up to about half where that atom is much the lighter. The layer is held still too, so the stretch of a heavy atom's bond to one of its light atoms can be several times too low. The layer's copies are spectators, and whatever the equation names is added to them. Every structure has that same count, which stay whole on the slab but are arranged anew, and its energy is taken against the layer alone, as its own search arranged it, which needn't be the lowest way. What is added can squeeze the spectators into the rest of a small cell, which can cost more than on a wide face at this coverage. Only a metal atom that is added, bare or in a complex, may bond to spectators, and not if one of its ligands is their like. Any other bond to one counts as another species, and so as another step. Whether such a layer would form, or last at a process's temperature, isn't tested here. Each reactant and product is at its lowest found, in a cell of its own with the whole layer. But TiCpCl3* was sought by landing the free molecule, so a lower form may lie behind a barrier. A path may pass through such a form, and the values still count from the given one.", "the_layer_alone_in_rev-vdW-DF2": {"copies_by_their_bonds": {"N to 1 Si and 1 Ti": 3, "N to 1 Si": 2}}, "search": "The learned potential PET-MAD began 18 scans and 40 guesses with the bonds half made, tried tops in 112 further arrangements of the spectators, and refined the lowest. DFT tried 2 of its lowest paths, and a lower one may exist. Moves between sites, of the spectators too, are taken to be faster than the step.", "known_errors": ["Against 15 barriers of small molecules on Ru, Rh, Ir and NiAl, derived from measurements (three are those of functionals that match molecular beams, one of them RPBE), the mean absolute error was 0.41 eV (46% of the mean size) in rev-vdW-DF2, 0.50 (55%) in r²SCAN+rVV10, 0.35 (39%) in optB88-vdW and 0.16 (18%) in RPBE. On average rev-vdW-DF2 put the 7 from the gas 0.56 eV (77%) too low, the 5 splittings on the surface 0.29 eV (31%) too low and the 3 recombinations 0.28 eV (22%) too high. In rev-vdW-DF2, 29 differences between them of over 0.2 eV (0.87 on average) were 58% off, and 86% had the right sign. So rev-vdW-DF2 missed our pass mark (0.2 eV and 25%, with differences under 50% off and 85% right in sign). RPBE met it. Trends between faces are barely tested. No measured case had a halogen, a precursor or a large ligand, or was on Mo or a silicide.", "In all 26 whole reactions that were checked against tabulated enthalpies (of metal halides, carbonyls and RuO₄), all four methods put the way from the gaseous precursor to the film too far uphill, by a mean 1.6 to 1.9 eV a molecule (47% to 57% of the mean size). Their spread doesn't show this error, and how it's shared among the steps is unknown.", "That check is of clean faces. Among spectators only two values were checked, water's binding among O on Ru and CO's barrier to burning among O on Rh (with 0.44 of a layer, against the measured 0.5), and the mean absolute error was 0.18 eV (20% of the mean size) in rev-vdW-DF2, 0.33 (37%) in r²SCAN+rVV10, 0.18 (21%) in optB88-vdW and 0.27 (30%) in RPBE. These are too few for a pass.", "A lower arrangement may exist. A fragment that is no step's reactant has seldom had such a start.", "Of 161 random states and tops on covered faces, a search twice as long from another seed found one lower by over 0.1 eV for 29 (18%), by 1.12 eV at most, and only a higher one for 25. It found one for 1 of the 2 that had none.", "In 14 random cases with no spin in the narrower cells, VASP's r²SCAN+rVV10 gave the saddles' heights over their two ends within 0.008 eV of this program's on average (1.0% of their mean size), and 0.04 eV at worst."], "outcome": "The top is a saddle that was converged on DFT's forces, with a negative curvature along its mode. DFT relaxations from its two sides gave the structures before and after it. Those could stop at 0.05 eV/Å, so either may be a shelf and no true minimum.", "top_above_the_reactants_eV": {"covered": {"rev-vdW-DF2": 2.04, "r²SCAN+rVV10": 2.17, "optB88-vdW": 2.02, "RPBE": 3.52, "range": "1.50 eV, 62% of their mean size (0.15 eV without RPBE)"}, "clean": {"rev-vdW-DF2": 0.96, "r²SCAN+rVV10": 1.02, "optB88-vdW": 1.05, "RPBE": 1.36}}, "top_above_the_free_molecule_eV": {"covered": {"rev-vdW-DF2": 1.4, "r²SCAN+rVV10": 1.46, "optB88-vdW": 1.17, "RPBE": 3.67, "range": "2.50 eV, 130% of their mean size (0.29 eV without RPBE)", "signs": "agree"}, "clean": {"rev-vdW-DF2": 0.36, "r²SCAN+rVV10": 0.43, "optB88-vdW": 0.33, "RPBE": 1.73}}, "rise_of_the_top_from_the_clean_face_eV": {"rev-vdW-DF2": 1.04, "r²SCAN+rVV10": 1.04, "optB88-vdW": 0.84, "RPBE": 1.95, "range": "1.11 eV, 91% of their mean size (0.20 eV without RPBE)", "signs": "agree"}, "rates": {"about": "By transition-state theory, at kT/h over the highest in free energy of the top and the two sides, with no tunnelling, diffusion or count of equivalent paths. Where two fragments meet, a constant is per site, and is to be multiplied by both coverages. The adsorbate's atoms vibrate harmonically on a rigid slab, with imaginary modes and those under 50 cm⁻¹ raised to that, which understates the entropy of what is loosely bound. They leave out the layer's own vibrations and the entropy of its arrangements. The products apart have no energy here, so no rise to them is counted.", "°C": [200, 300, 400], "forward": {"rev-vdW-DF2_zero_point_change_to_the_top_eV": -0.19, "rev-vdW-DF2_prefactor_over_the_top_at_300_°C_per_s": "4.9e+11", "log10_rate_constant_per_s": {"rev-vdW-DF2": [-8.0, -4.5, -2.1], "r²SCAN+rVV10": [-9.4, -5.7, -3.1], "optB88-vdW": [-7.9, -4.4, -2.0], "RPBE": [-23.9, -17.6, -13.2], "range": [16.0, 13.2, 11.2], "range_without_RPBE": [1.5, 1.3, 1.1]}}, "from_the_gas": {"about": "Of an ideal gas that is trapped at every collision, and then either leaves or takes this step, on 15 sites a nm². It assumes a free way to where the path begins, which may be a ready hole in the layer, so the real chance may be orders of magnitude lower.", "collisions_per_site_and_s_at_10_Pa": [5500.0, 5000.0, 4600.0], "log10_chance_per_collision_if_the_way_in_is_free": {"rev-vdW-DF2": [-18.5, -16.0, -14.2], "r²SCAN+rVV10": [-19.2, -16.6, -14.7], "optB88-vdW": [-16.0, -14.0, -12.5], "RPBE": [-42.7, -36.0, -31.2], "range": [26.7, 22.0, 18.7], "range_without_RPBE": [3.2, 2.6, 2.2]}}}, "in_rev-vdW-DF2": {"apart": {"TiCpCl3*": "it lies clear of the slab", "H*": "H to 1 Si and 1 Ti"}, "along_the_path": {"before": {"eV_against_the_top_on_the_structures_mesh": -1.13, "parting_C6–H7_Å": 1.09, "bonded": "no bond to the slab"}, "top": {"eV_against_the_top_on_the_structures_mesh": 0.0, "parting_C6–H7_Å": 1.7, "bonded": "C to 1 Si and 1 Ti; H to 1 Si and 1 Ti"}, "after": {"eV_against_the_top_on_the_structures_mesh": -0.37, "parting_C6–H7_Å": 2.87, "bonded": "C to 1 Si and 1 Ti; H to 1 Si and 2 Ti"}}, "at_the_top": {"bonds_to_the_slab_Å": {"C6–Si(s)": [2.13], "C6–Ti(s)": [2.36], "H7–Ti(s)": [1.8], "H7–Si(s)": [1.82]}, "own_bonds_Å": {"Ti1–C2": 2.33, "Ti1–C4": 2.48, "C2–C4": 1.42, "Ti1–C6": 2.65, "C4–C6": 1.45, "Ti1–C8": 2.38, "C6–C8": 1.46, "Ti1–C10": 2.29, "C2–C10": 1.42, "C8–C10": 1.42, "Ti1–Cl12": 2.24, "Ti1–Cl13": 2.25, "Ti1–Cl14": 2.24}, "bader_charge_e": -1.08, "bader_charges_e": {"Ti1": 1.8, "C2": -0.16, "C4": -0.14, "C6": -0.54, "C8": -0.19, "C10": -0.16, "Cl12": -0.57, "Cl13": -0.57, "Cl14": -0.56}, "work_function_eV": {"the_layer_alone": 3.29, "with_it": 4.2}, "wavenumbers_cm-1": "795i 33 46 52 62 77 105 120 126 139 160 179 223 243 300 329 402 411 417 546 579 587 787 791 799 827 839 880 986 1019 1053 1088 1152 1255 1334 1377 1394 1537 3118 3130 3137 3151", "to_the_nearest_spectators_Å": ["H9–H(l) 2.14", "H5–H(l) 2.25", "Cl13–H(l) 2.65"], "structure_Å": "Ti1 0.00 0.00 3.44; C2 -2.18 -0.76 3.14; H3 -2.86 -0.53 3.96; C4 -1.99 0.02 1.97; H5 -2.55 0.92 1.72; C6 -1.04 -0.62 1.08; H7 0.12 0.46 0.46; C8 -0.52 -1.72 1.89; H9 0.26 -2.40 1.55; C10 -1.28 -1.86 3.08; H11 -1.17 -2.64 3.83; Cl12 -0.69 1.96 4.27; Cl13 1.90 0.48 2.34; Cl14 0.79 -1.06 5.25; Ti(s) -0.52 -0.03 -1.15; Si(s) -2.14 -1.75 -0.34; Si(s) 0.72 2.03 -0.23; H(l) 2.12 -3.46 1.47; H(l) -3.48 2.45 3.09; H(l) 3.59 2.50 2.06"}}, "notes": ["In RPBE the reactant lies above the free molecule at this structure, so barriers and rates from that state mean little there."], "run_times": ["a search for a fragment's layers with the learned potential PET-MAD (180 atoms): 5,243 s on 16 vCPUs (AMD EPYC).", "anneals by molecular dynamics, and relaxations with a learned potential, and not DFT (117 atoms): 127 s on one shared H100.", "relaxations with a learned potential, and not DFT (117 atoms): 2 s on one shared H100.", "rev-vdW-DF2 relaxation of a slab in our DFT code, 5 runs (117 atoms): 136 to 505 s each on 16 vCPUs (AMD EPYC, Intel Xeon).", "rev-vdW-DF2 single point on a slab in our DFT code, with a search for lower electronic states, 3 runs (117 to 131 atoms): 78 to 225 s each on 16 vCPUs (AMD EPYC, Intel Xeon).", "a search for a fragment's poses with the learned potential PET-MAD (86 atoms): 881 s on 16 vCPUs (AMD EPYC).", "a search for a step's saddles with the learned potential PET-MAD, 2 runs (86 to 131 atoms): 2,358 to 2,662 s each on 16 vCPUs (AMD EPYC).", "a search for a fragment's poses among spectators with the learned potential PET-MAD (131 atoms): 425 s on 16 vCPUs (Intel Xeon).", "rev-vdW-DF2 search for a saddle and its ends in our DFT code, with the learned potential PET-MAD choosing the steps (131 atoms): 4,033 s on 16 vCPUs (AMD EPYC).", "r²SCAN+rVV10 single point on a slab in our DFT code, with a search for lower electronic states, 2 runs (117 to 131 atoms): 179 to 207 s each on 16 vCPUs (AMD EPYC, Intel Xeon).", "optB88-vdW single point on a slab in our DFT code, with a search for lower electronic states, 2 runs (117 to 131 atoms): 63 to 170 s each on 16 vCPUs (AMD EPYC, Intel Xeon).", "RPBE single point on a slab in our DFT code, with a search for lower electronic states, 2 runs (117 to 131 atoms): 45 to 57 s each on 16 vCPUs (AMD EPYC, Intel Xeon).", "rev-vdW-DF2 force constants of an adsorbate by finite differences in our DFT code, 3 runs (131 atoms): 281 to 714 s each on 16 vCPUs (AMD EPYC, Intel Xeon)."]}